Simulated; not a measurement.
{"formula": "Ti4MoCo5", "space_group": "P4/mmm", "property": "plasma frequency and Fermi velocity", "method": {"name": "r²SCAN", "program": "The DFT code and BoltzTraP2 26.3.1", "known_error": "In our tests on 28 metals, its plasma frequencies missed the measured ones by 13% in the median and were mostly too high, most of all in the magnets Fe and FeSn, at 1.7 and 2.6 times the measured."}, "notes": ["BoltzTraP2 interpolated the bands from 387 irreducible k-points. The sums over the Fermi surface are at 300 K, without spin–orbit coupling. The plasma frequency is Drude's, unscreened. All electrons are taken to have one mean free path λ, which isn't calculated. Correlations that make electrons heavier are left out.", "These are the figures of the magnetic order that is given, and can change much with that order.", "The remaining notes are on the crystal's structure and ground state.", "r²SCAN puts the magnetic metals Cr, Fe and Co too low in energy beside many of their compounds, so one that has been made can seem unstable, most of all where that element is among its competing phases.", "r²SCAN can give a metal moments that are too large, or that the real one lacks, and can choose the wrong order."], "values": {"plasma_frequency_eV": 3.71, "rms_fermi_velocity_1e5_m_per_s": 3.56, "resistivity_times_mean_free_path_1e-16_ohm_m2": 13.7, "lowest_plasma_frequency_eV": 2.87, "highest_plasma_frequency_eV": 4.07, "resistivity_times_mean_free_path_along_best_axis_1e-16_ohm_m2": 11.5, "resistivity_times_mean_free_path_along_worst_axis_1e-16_ohm_m2": 22.2, "spin_polarisation_of_current_percent": 27}, "structure": {"cell": {"a": 2.996, "c": 14.894}, "sites": [["Ti", "2g", 0, 0, 0.2001], ["Ti", "2g", 0, 0, 0.3999], ["Mo", "1a", 0, 0, 0], ["Co", "1d", 0.5, 0.5, 0.5], ["Co", "2h", 0.5, 0.5, 0.1006], ["Co", "2h", 0.5, 0.5, 0.299]], "relaxed_in": "r²SCAN", "starting_structure": "a calculated one from the Alexandria database"}, "ground_state": {"method": "r²SCAN", "program": "dft", "energy_above_hull_meV_per_atom": 32, "magnetic_order": "ferromagnetic"}, "notes_on_the_results": {"notes": ["The plasma frequency is 4.07 eV in the ab plane and 2.87 along c, with a root mean square of 3.71.", "The resistivity times λ is 11.5 × 10⁻¹⁶ Ω m² in the ab plane and 22.2 along c, with a harmonic mean of 13.7.", "The mean plasma frequency is 2.96 eV for the majority spin and 2.24 eV for the minority spin, which add in squares. In these sums the two spins have 0.43 and 0.12 states per eV and atom, with root-mean-square velocities of 3.21 and 4.59 × 10⁵ m/s. With one relaxation time, the current's spin polarisation is 27%, in favour of the majority spin."]}, "run_times": {"this_property": ["r²SCAN single point with band energies, 5 runs (10 atoms, 676 k-points, spin-polarised): from 13 s (bands at 70 k-points) to 41 s (bands at 320 k-points) on 16 vCPUs, summing to 2.3 min.", "BoltzTraP2, band interpolation and Boltzmann transport, 3 runs (10 atoms, 17 bands): from 7 s (70 irreducible k-points) to 9 s (387 irreducible k-points) on 4 vCPUs (AMD EPYC), summing to 23 s.", "Together these used 38 vCPU-minutes."]}}